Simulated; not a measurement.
{"stack_from_the_bottom_up": "N-terminated rock-salt TaN(111) | RuAl(110)", "subject": "The electrical resistance and the adhesion of a clean, sharp join of two conductors, as at the floor of a via in a chip's wiring.", "series": ["Sharp joins of RuAl and rock-salt TaN (what changes is their faces or their orientation, and with those the strains of the match)", "Sharp joins with N-terminated rock-salt TaN(111) (what changes is the other conductor, and with it the match of the lattices)", "Sharp joins with RuAl(110) (what changes is the other conductor, and with it the match of the lattices)"], "method": {"structure": "Plane-wave PAW r²SCAN in our DFT code, at 0 K, with a smooth cutoff centred on 510 eV and no spin–orbit coupling. The slab has 176 atoms and 101 Å², with vacuum beyond it and a dipole correction. Its crystals share one plane lattice, at which each bulk was relaxed along the normal. Each lead's outer planes keep that bulk's spacing, and the upper ones move as one block. The rest was relaxed with 8 k-points in the plane and 0.2 eV of Gaussian smearing, without spin.", "search": "The search had two stages. In the first, the learned potentials PET-MAD-XS and PET-MAD tried 360 relaxations and short anneals. Those varied each crystal's translation and twin, and the number of each lead's atoms at its face (by whole formula units), which come from or go to its bulk. They kept only unmixed forms whose crystals stayed near their sites beneath their outermost atoms, of which r²SCAN relaxed 6. But this face of TaN can rebuild, so in the second stage it relaxed 7 starts that were made by a fixed rule. Under a perfect face of the conductor, one Ta atom of the outer plane, or about a third, two thirds or all of them, were lifted 1.9 Å, through the N plane. In another start that N plane was slipped sideways. One more Ta was lifted in the first stage's lowest form, and in the second's for as long as that gained. A slip that ended low was tried with the first stage's other counts of atoms too. On the relaxations' k-points the second stage's lowest ended 0.31 J/m² (15% of the work that is given) under the first's, and the lowest on finer k-points is given. Each of those starts had one translation and twin, so a lower form may well exist, and no barrier to rebuilding was calculated. The quoted tests of the search, the relaxed depth and the occupations don't cover a rebuilt form such as this one. The faces' cuts, their orientation and the repeat were chosen, and no deeper mixing or reaction was tried.", "resistance": "Landauer transmission at zero bias between two semi-infinite perfect crystals, from plane-wave PAW DFT in our DFT code, in r²SCAN, PBEsol and LAK (the meta-GGA of Lebeda, Aschebrock and Kümmel), all on one structure. The junction's potential comes from a slab of 364 atoms, with about 15 Å or more of each crystal, k-points that span 38 Å or more, a Gaussian smearing of 0.1 eV and no search for lower electronic states. Each crystal's potential comes from a bulk run of its own. The plane waves fade out smoothly around 510 eV in r²SCAN, 480 eV in PBEsol and 570 eV in LAK. The conductance per area, G, is averaged over the electrons' energies at 300 K, with the atoms at rest, and is summed over 50 inequivalent k-points in r²SCAN, on a fixed mesh of 16×6. With G₁ and G₂ the perfect crystals' ballistic conductances, the specific resistance is 1/G − (1/G₁ + 1/G₂)/2, a formula that takes the arriving electrons' directions to be randomised. 1 fΩ m² is 10⁻¹⁵ Ω m².", "adhesion": "The work of adhesion parts two materials. A bare lead is left with a perfect, pure face, for which any atoms come from or go to its bulk. The lower TaN was also relaxed bare from its form in the stack, which ended 0.86 J/m² (43.0% of the work) over that face. Each half keeps the stack's plane lattice, and was shaken and relaxed by r²SCAN, with no search for reconstructions. The energies are single points with 20 k-points and 0.15 eV of smearing, extrapolated to none, each with a search for lower electronic states, which tries other magnetic orders in r²SCAN only. PBEsol and RPBE use r²SCAN's structures, scaled evenly to their own mean volume of the two leads."}, "checks_and_errors": {"resistance": "This method missed its lab check. On sharp joins of 27 pairs of elemental metals, the main method differed from the resistances measured in cold, mostly sputtered multilayers by a factor of 1.8 on average, with 16 too high, and several off by over threefold. A magnet counted by a quarter of the sum of its two spins' resistances. Without the 4 pairs that mix most in those samples the mean factor was 1.6. Where two pairs' measurements differ by over 75%, it ordered them rightly 83% of the time. Through a layer of h-BN it was many orders of magnitude under the one measurement, whose transferred sheet may not have been in clean contact. We found no usable measurement for a conducting liner, a residue or a compound's join. As a second code, SIESTA with TBtrans repeated 88 of our smaller junctions in PBEsol, on the same structures and by the same formula. Of those, 53 had a liner or residue, and 81 were drawn at random. It gave no result on 2 more. It hadn't finished 2 more. Our DFT code's whole resistance differed from SIESTA's by a median 1.9%, and by at most 17%.", "adhesion": "Works of adhesion missed our lab check, on 12 similar pairs, nearly all with Cu. Clean cells at 0 K differed from the measurements, most of which were made hot, by 99% of their size on average (10 too high).", "our_tests_of_these_stacks": "In 12 stacks, longer leads with refined k-points moved the resistance by under 4%, but by 9% through graphene. In eight, denser k-points moved the work by under 1%. Relaxing 4 Å more of each lead moved the work by up to 3%, and the resistance by up to 4% in six joins and by 5, 9 and 21% through three crystalline films. In 12 joins drawn at random, a search of twice the effort from another seed found a form over 0.01 J/m² lower once, by 0.02 J/m². Another orientation can change both values far more. ", "limits": "A real join is often rough, mixed or contaminated. A small repeat has no widely spaced misfit dislocations, and fixes the crystals' orientation and strain. Rock-salt TaN is an exception to that test of the relaxed depth. Against most of our conductors the main method rebuilds this face of TaN, which can raise the resistance severalfold or more, while PBEsol often prefers it whole. A real interface needn't reach its lowest form, so the values are only a rough guide to one."}, "layers_in_r²SCAN": {"lower TaN": {"crystal": "rock salt", "surface_cells": 12, "principal_strains_in_the_plane_percent": [2.2, -2.0], "strain_along_the_normal_percent": -0.2}, "upper RuAl": {"crystal": "CsCl type", "surface_cells": 8, "principal_strains_in_the_plane_percent": [2.1, -2.1], "strain_along_the_normal_percent": -0.2, "least_angle_between_its_closest_rows_of_metal_atoms_and_those_of_the_crystal_below_deg": 8}, "atoms_added_to_the_lower_and_the_upper_lead's_perfect_face": [0, 0]}, "resistance": {"by_method": {"r²SCAN": {"conductance_per_fOhm_m2": 0.08969, "perfect_crystal's_ballistic_conductance_per_fOhm_m2": {"lower TaN": 1.68, "upper RuAl": 1.36}, "percent_of_channels_reflected": {"lower TaN": 94.7, "upper RuAl": 93.4}, "percent_that_must_reflect_for_want_of_a_channel_at_the_same_wavevector_of_this_cell": {"lower TaN": 20.0, "upper RuAl": 1.0}, "change_in_the_resistance_on_every_other_k_point_percent": 0.8}, "PBEsol": {"conductance_per_fOhm_m2": 0.1112, "perfect_crystal's_ballistic_conductance_per_fOhm_m2": {"lower TaN": 1.68, "upper RuAl": 1.37}, "percent_of_channels_reflected": {"lower TaN": 93.4, "upper RuAl": 91.9}, "percent_that_must_reflect_for_want_of_a_channel_at_the_same_wavevector_of_this_cell": {"lower TaN": 20.0, "upper RuAl": 2.0}, "change_in_the_resistance_on_every_other_k_point_percent": 1.3}, "LAK": {"conductance_per_fOhm_m2": 0.07656, "perfect_crystal's_ballistic_conductance_per_fOhm_m2": {"lower TaN": 1.67, "upper RuAl": 1.35}, "percent_of_channels_reflected": {"lower TaN": 95.4, "upper RuAl": 94.3}, "percent_that_must_reflect_for_want_of_a_channel_at_the_same_wavevector_of_this_cell": {"lower TaN": 20.0, "upper RuAl": 1.0}, "change_in_the_resistance_on_every_other_k_point_percent": 1.5}, "PBEsol+SOC": {"no_result": "It ran out of memory."}}, "range_across_methods_as_percent_of_their_mean": 39.1, "what_it_adds_to_a_via_of_10_by_10_nm_in_r²SCAN_ohm": 105, "specific_resistance_if_the_join_scattered_every_electron_at_random_from_r²SCAN's_leads_fOhm_m2": 0.667, "from_a_separate_search_with_only_the_TaN's_outer_two_planes_free": {"form": "It's that search's lowest form with whole leads, whereas the given form is rebuilt, so the two differ in more than their depth.", "atoms_added_to_the_lower_and_the_upper_lead's_perfect_face": [0, 0], "doubts": ["Some of these results are doubtful; see the notes after them."], "notes_on_the_results": {"doubts": ["In r²SCAN, PBEsol and LAK: a crystal's potential in the slab strays from its bulk's by over 0.15 eV somewhere, so the slab may be too short."]}}}, "adhesion": {"lower TaN | upper RuAl": {"work_of_adhesion_J_m2": {"r²SCAN": 1.99, "PBEsol": 1.62, "RPBE": 1.62}, "work_functions_of_the_parted_faces_in_r²SCAN_eV": {"lower half": 5.3, "upper half": 4.82}}}, "other_low_forms": [{"r²SCAN_energy_over_the_given_form_J_m2": 0.306, "PBEsol_single_point_energy_over_the_given_form_J_m2": -0.479, "RPBE_single_point_energy_over_the_given_form_J_m2": 0.593, "notes": ["It's the lowest relaxed form whose crystals are whole, and rebuilt ones that aren't listed may lie under it."]}, {"r²SCAN_energy_over_the_given_form_J_m2": 0.311, "notes": ["Its crystals are whole."]}], "with_copper_for_comparison": {"N-terminated rock-salt TaN(111) | Cu(111)": {"work_of_adhesion_J_m2": {"r²SCAN": 1.37, "PBEsol": 1.19, "RPBE": 0.79}, "notes": ["It's that search's lowest form with whole leads, whereas the given form is rebuilt, so the two differ in more than their depth.", "Its TaN's face is rebuilt, and its lowest whole form has 2.51 fΩ m² in r²SCAN.", "In r²SCAN a form that is only 0.008 J/m² higher has 1.32 times this resistance, so the value hangs on which of them forms."]}, "Cu(111) | RuAl(110)": {"work_of_adhesion_J_m2": {"r²SCAN": 3.15, "PBEsol": 3.33, "RPBE": 2.43}, "notes": ["r²SCAN's resistance is with spin, and with moments of up to 0.3 μB at or near the join. Without spin the same structure has 1.02 fΩ m² (4% less). PBEsol and LDA lost those moments, which may be an artefact of r²SCAN, so the value without spin is the one to compare across methods."]}}, "bonds_and_charges_in_r²SCAN": {"lower TaN | upper RuAl": {"about": "The lower TaN's first layer here also takes in atoms from beneath its outermost ones, and the spacing counts from the mean height of them all.", "their_ranges_of_heights_A": [1.11, 0.27], "pairs_of_the_two_materials": {"N-Al": {"shortest_A": 3.11}, "N-Ru": {"shortest_A": 3.33}, "Ta-Al": {"shortest_A": 2.95, "within_3.19_A": {"per_nm2": 8.0, "mean_A": 3.04}}, "Ta-Ru": {"shortest_A": 2.49, "within_3.48_A": {"per_nm2": 15.9, "mean_A": 2.83}}}, "atoms_at_the_interface": {"lower TaN": {"N": {"atoms": 12, "mean_bader_charge_e": -1.58, "mean_hirshfeld_moment_muB": 0.0}, "Ta": {"atoms": 8, "mean_bader_charge_e": 2.06, "mean_hirshfeld_moment_muB": 0.0}}, "upper RuAl": {"Ru": {"atoms": 8, "mean_bader_charge_e": -2.11, "mean_hirshfeld_moment_muB": 0.0}, "Al": {"atoms": 8, "mean_bader_charge_e": 1.87, "mean_hirshfeld_moment_muB": 0.0}}}}, "the leads' deeper relaxed planes": {"lower TaN": {"Ta": {"atoms": 16, "mean_bader_charge_e": 2.26, "mean_hirshfeld_moment_muB": 0.0}, "N": {"atoms": 24, "mean_bader_charge_e": -1.75, "mean_hirshfeld_moment_muB": 0.0}}, "upper RuAl": {"Ru": {"atoms": 16, "mean_bader_charge_e": -2.2, "mean_hirshfeld_moment_muB": 0.05}, "Al": {"atoms": 16, "mean_bader_charge_e": 2.1, "mean_hirshfeld_moment_muB": 0.0}}}, "net_bader_charge_e_per_nm2": {"lower TaN": 3.5, "upper RuAl": -3.5}}, "notes": ["At the TaN's face with the upper RuAl, 8 of the outer plane's 12 Ta atoms in a repeat lie 2.0 to 2.1 Å out from their sites, beyond the outer N plane's mean height. So that face is N-terminated only as it was cut. Beneath that N plane, one level of the TaN is crossed by only 12 Ta–N bonds under 2.6 Å, for the crystal's 36.", "In single points by PBEsol, a form with whole crystals is lower.", "Its work is counted to the lower of two forms of the bare TaN, rebuilt or as cut, and so needn't be that of a quick cleavage. No cut within the TaN was tried, though one through its thinned Ta plane may well be weaker.", "The TaN's first layer, whose spacing and charges are given, takes in any Ta that lies as far out as some of its N.", "r²SCAN found moments of up to 0.3 μB in the stack and 0.4 μB in the upper half, counting the slab's far faces. The other methods' single points lost them, so those moments may be an artefact of r²SCAN."], "structure": {"about": "The relaxed slab. Its first 36 atoms and its next 32 are perfect crystal, which the lower and the upper lead continue.", "cell_A": [[6.0919, 0.0, 0.0], [0.0, 16.5144, 0.0], [0.0, 0.0, 32.0]], "atoms_A": [["Ta", 1.523, 2.573, 9.034], ["Ta", 0.0, 5.325, 9.034], ["Ta", 4.569, 8.077, 9.034], ["Ta", 3.046, 10.83, 9.034], ["Ta", 1.523, 13.582, 9.034], ["Ta", 0.0, 16.335, 9.034], ["Ta", 4.569, 2.573, 9.034], ["Ta", 3.046, 5.325, 9.034], ["Ta", 1.523, 8.077, 9.034], ["Ta", 0.0, 10.83, 9.034], ["Ta", 4.569, 13.582, 9.034], ["Ta", 3.046, 16.335, 9.034], ["N", 1.523, 4.377, 7.767], ["N", 0.0, 7.13, 7.767], ["N", 4.569, 9.882, 7.767], ["N", 3.046, 12.635, 7.767], ["N", 1.523, 15.387, 7.767], ["N", 0.0, 1.625, 7.767], ["N", 4.569, 4.377, 7.767], ["N", 3.046, 7.13, 7.767], ["N", 1.523, 9.882, 7.767], ["N", 0.0, 12.635, 7.767], ["N", 4.569, 15.387, 7.767], ["N", 3.046, 1.625, 7.767], ["Ta", 0.0, 3.43, 6.5], ["Ta", 4.569, 6.182, 6.5], ["Ta", 3.046, 8.935, 6.5], ["Ta", 1.523, 11.687, 6.5], ["Ta", 0.0, 14.44, 6.5], ["Ta", 4.569, 0.678, 6.5], ["Ta", 3.046, 3.43, 6.5], ["Ta", 1.523, 6.182, 6.5], ["Ta", 0.0, 8.935, 6.5], ["Ta", 4.569, 11.687, 6.5], ["Ta", 3.046, 14.44, 6.5], ["Ta", 1.523, 0.678, 6.5], ["Ru", 0.776, 12.935, 24.873], ["Ru", 0.776, 0.549, 24.873], ["Ru", 0.776, 4.678, 24.873], ["Ru", 0.776, 8.806, 24.873], ["Ru", 3.822, 12.935, 24.873], ["Ru", 3.822, 0.549, 24.873], ["Ru", 3.822, 4.678, 24.873], ["Ru", 3.822, 8.806, 24.873], ["Al", 2.299, 14.999, 24.873], ["Al", 2.299, 2.613, 24.873], ["Al", 2.299, 6.742, 24.873], ["Al", 2.299, 10.87, 24.873], ["Al", 5.345, 14.999, 24.873], ["Al", 5.345, 2.613, 24.873], ["Al", 5.345, 6.742, 24.873], ["Al", 5.345, 10.87, 24.873], ["Ru", 0.776, 14.999, 26.979], ["Ru", 0.776, 2.613, 26.979], ["Ru", 0.776, 6.742, 26.979], ["Ru", 0.776, 10.87, 26.979], ["Ru", 3.822, 14.999, 26.979], ["Ru", 3.822, 2.613, 26.979], ["Ru", 3.822, 6.742, 26.979], ["Ru", 3.822, 10.87, 26.979], ["Al", 2.299, 0.549, 26.979], ["Al", 2.299, 4.678, 26.979], ["Al", 2.299, 8.806, 26.979], ["Al", 2.299, 12.935, 26.979], ["Al", 5.345, 0.549, 26.979], ["Al", 5.345, 4.678, 26.979], ["Al", 5.345, 8.806, 26.979], ["Al", 5.345, 12.935, 26.979], ["N", 6.054, 1.688, 15.127], ["N", 4.568, 4.519, 15.665], ["N", 3.164, 7.306, 15.175], ["N", 1.566, 9.947, 15.128], ["N", 0.0, 12.778, 15.667], ["N", 4.457, 15.564, 15.177], ["N", 3.008, 1.686, 15.12], ["N", 1.523, 4.519, 15.664], ["N", 0.118, 7.303, 15.175], ["N", 4.612, 9.945, 15.121], ["N", 3.047, 12.777, 15.668], ["N", 1.41, 15.562, 15.177], ["Ta", 4.528, 0.754, 14.128], ["Ta", 3.05, 3.286, 16.22], ["Ta", 1.634, 6.413, 16.135], ["Ta", 0.051, 9.014, 14.147], ["Ta", 4.564, 11.547, 16.22], ["Ta", 2.942, 14.673, 16.138], ["Ta", 1.475, 0.754, 14.145], ["Ta", 0.004, 3.289, 16.225], ["Ta", 4.678, 6.413, 16.134], ["Ta", 3.09, 9.011, 14.129], ["Ta", 1.518, 11.55, 16.226], ["Ta", 5.985, 14.673, 16.139], ["N", 4.552, 2.411, 12.684], ["N", 3.05, 5.284, 12.571], ["N", 1.552, 8.175, 12.781], ["N", 0.016, 10.661, 12.684], ["N", 4.566, 13.54, 12.57], ["N", 3.022, 16.42, 12.755], ["N", 1.51, 2.404, 12.684], ["N", -0.006, 5.287, 12.57], ["N", 4.599, 8.164, 12.754], ["N", 3.067, 10.669, 12.685], ["N", 1.53, 13.544, 12.571], ["N", 6.069, 16.43, 12.779], ["Ta", 3.037, 1.663, 11.339], ["Ta", 1.521, 4.142, 11.798], ["Ta", 0.04, 7.055, 11.83], ["Ta", 4.581, 9.919, 11.338], ["Ta", 3.047, 12.385, 11.747], ["Ta", 1.493, 15.312, 11.829], ["Ta", 6.076, 1.673, 11.344], ["Ta", 4.57, 4.128, 11.747], ["Ta", 3.049, 7.049, 11.826], ["Ta", 1.542, 9.93, 11.344], ["Ta", 0.005, 12.398, 11.797], ["Ta", 4.573, 15.306, 11.826], ["N", 3.021, 3.655, 10.301], ["N", 1.53, 6.307, 10.284], ["N", 0.012, 8.762, 10.314], ["N", 4.594, 11.912, 10.301], ["N", 3.041, 14.57, 10.288], ["N", 1.513, 0.506, 10.313], ["N", 0.026, 3.655, 10.299], ["N", 4.578, 6.314, 10.289], ["N", 3.049, 8.761, 10.311], ["N", 1.497, 11.912, 10.298], ["N", -0.004, 14.565, 10.284], ["N", 4.566, 0.504, 10.311], ["Ru", 0.634, 6.743, 18.424], ["Ru", 0.695, 10.889, 18.478], ["Ru", 0.917, 15.001, 18.423], ["Ru", 0.857, 2.635, 18.473], ["Ru", 3.679, 6.743, 18.424], ["Ru", 3.742, 10.89, 18.475], ["Ru", 3.963, 15.001, 18.423], ["Ru", 3.903, 2.635, 18.472], ["Al", 2.204, 8.825, 18.524], ["Al", 2.338, 12.961, 18.688], ["Al", 2.393, 0.57, 18.522], ["Al", 2.261, 4.705, 18.689], ["Al", 5.249, 8.825, 18.524], ["Al", 5.383, 12.96, 18.686], ["Al", 5.439, 0.57, 18.522], ["Al", 5.306, 4.705, 18.691], ["Ru", 0.734, 8.802, 20.645], ["Ru", 0.79, 12.942, 20.695], ["Ru", 0.816, 0.547, 20.644], ["Ru", 0.761, 4.684, 20.697], ["Ru", 3.78, 8.802, 20.645], ["Ru", 3.837, 12.942, 20.696], ["Ru", 3.863, 0.547, 20.644], ["Ru", 3.806, 4.684, 20.697], ["Al", 2.268, 10.865, 20.685], ["Al", 2.351, 15.014, 20.662], ["Al", 2.33, 2.607, 20.685], ["Al", 2.246, 6.755, 20.664], ["Al", 5.313, 10.864, 20.686], ["Al", 5.397, 15.015, 20.662], ["Al", 5.375, 2.607, 20.684], ["Al", 5.293, 6.755, 20.664], ["Ru", 0.765, 10.865, 22.78], ["Ru", 0.795, 15.001, 22.774], ["Ru", 0.786, 2.608, 22.781], ["Ru", 0.757, 6.743, 22.776], ["Ru", 3.81, 10.865, 22.78], ["Ru", 3.841, 15.001, 22.774], ["Ru", 3.833, 2.608, 22.781], ["Ru", 3.803, 6.743, 22.776], ["Al", 2.304, 12.934, 22.79], ["Al", 2.316, 0.547, 22.767], ["Al", 2.293, 4.676, 22.791], ["Al", 2.281, 8.804, 22.767], ["Al", 5.35, 12.934, 22.79], ["Al", 5.362, 0.547, 22.766], ["Al", 5.339, 4.676, 22.791], ["Al", 5.327, 8.804, 22.767]]}, "run_times": ["r²SCAN relaxation of a bulk crystal, in our DFT code (2 atoms): 6 s on 8 vCPUs (AMD EPYC).", "r²SCAN relaxation of a bulk crystal, in our DFT code (2 atoms): 8 s on 16 vCPUs (AMD EPYC).", "r²SCAN relaxation of the bulk crystals on their common plane lattice, in our DFT code (2 atoms): 46 s on 16 vCPUs (AMD EPYC).", "search for the stack's forms with the learned potentials PET-MAD-XS and PET-MAD, 4 runs (176 atoms): 938 to 1,179 s each on 16 vCPUs (AMD EPYC, Intel Xeon).", "r²SCAN relaxation of the stack, in our DFT code, 20 runs (172 to 176 atoms): 50 to 228 s each on one H100.", "r²SCAN single point of a strained bulk crystal, in our DFT code (2 atoms): 80 s on 16 vCPUs (Intel Xeon).", "r²SCAN relaxation of the stack, in our DFT code, which ended unfinished (176 atoms): 260 s on one H100.", "r²SCAN single point, in our DFT code, 5 runs (96 to 176 atoms): 63 to 239 s each on one H100.", "r²SCAN single point, in our DFT code, in which at least one calculation stopped for want of memory, 2 runs: 1,378 to 4,678 s each on 32 vCPUs (AMD EPYC, Intel Xeon).", "r²SCAN relaxation of one of the parted halves, in our DFT code, 3 runs (80 to 96 atoms): 10 to 45 s each on one H100.", "r²SCAN single point, in our DFT code, in which at least one calculation stopped for want of memory: 588 s on 16 vCPUs (AMD EPYC).", "PBEsol relaxation of a bulk crystal, in our DFT code, 2 runs (2 atoms): 8 to 12 s each on 16 vCPUs (AMD EPYC, Intel Xeon 6975P-C).", "PBEsol single point, in our DFT code, in which at least one calculation stopped for want of memory: 217 s on 16 vCPUs (AMD EPYC).", "PBEsol single point, in our DFT code, 4 runs (80 to 176 atoms): 19 to 44 s each on one H100.", "RPBE relaxation of a bulk crystal, in our DFT code, 2 runs (2 atoms): 8 to 10 s each on 16 vCPUs (AMD EPYC, Intel Xeon 6975P-C).", "RPBE single point, in our DFT code, in which at least one calculation stopped for want of memory: 255 s on 16 vCPUs (AMD EPYC).", "RPBE single point, in our DFT code, 4 runs (80 to 176 atoms): 18 to 59 s each on one H100.", "r²SCAN single point, in our DFT code (80 atoms): 1,804 s on 16 vCPUs (AMD EPYC).", "r²SCAN transmission in our DFT code, 4 runs (328 to 364 atoms): 224 to 262 s each on one H100.", "PBEsol transmission in our DFT code, 2 runs (328 to 364 atoms): 186 to 203 s each on one H100.", "LAK transmission in our DFT code, 2 runs (328 to 364 atoms): 237 to 273 s each on one H100.", "transmission in our DFT code, with no result as it ran out of memory, 4 runs: 40 to 159 s each on one H100.", "PBEsol+SOC transmission in our DFT code, in which at least one calculation stopped for want of memory, 4 runs: 3 to 6 s each on 32 vCPUs (AMD EPYC, Intel Xeon)."]}